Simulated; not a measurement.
{"material": "amorphous Sb₁₁Se₈₉", "nominal_atomic_percent": {"Sb": 11.0, "Se": 89.0}, "how_its_cells_were_made": "A learned potential (a NEP) made 4 melts of about 100 atoms. Molecular dynamics on the forces of r²SCAN+rVV10, by our DFT code at Γ and a low cutoff, cooled them from 1200 to 300 K at 14 K/ps, under 0.3 GPa. The same functional and build, without spin, then relaxed each glass's atoms and volume at 0 K. The load was chosen to bring six trial glasses near their measured densities when a learned potential cooled them. So fast a quench leaves more disorder than a real glass has, and keeps some of its melt's bonds. The composition may really crystallise or unmix.", "cells": 4, "density": {"method": "The volume that r²SCAN+rVV10 gave in our DFT code, after its own quench.", "known_error": "It wasn't checked against measurements of glasses with Sb or Te.", "g_per_cm3": 4.42}, "thermal_conductivity": {"method": "Calculated by the harmonic theory of Allen and Feldman, in r²SCAN+rVV10 without spin, by our plane-wave PAW DFT code. That relaxed each cell's atoms again at its volume, to 0.003 eV/Å, and found its force constants by perturbation theory, at 300 eV and Γ. They were interpolated to 4×4×4 wavevectors, with the long-ranged forces of the Born charges. A mode's diffusivity sums its couplings to the others by the heat flux, and we gave that sum's delta function a Gaussian's standard deviation of 0.32 to 0.33 meV, which is four spacings of the lower half of the modes. The modes have Bose–Einstein statistics, and the structure is frozen at every temperature. Anharmonicity, the long free paths of sound waves, any electrons' heat and a film's interfaces are left out.", "known_error": "It usually reads low, and it failed its check on changes. For about 35 chalcogenide glasses and films at room temperature, it gave a median of about 0.75 of the measured value, and 0.6 to 1.15 for eight in ten. Most bulk selenides read about 0.7, as did Ge₂Sb₂Te₅, the best-measured film, while one laboratory's films and two Te-rich glasses mostly read high. It followed the changes among bulk Ge–Ga–Se glasses, but among like tellurides it did worse than assuming none. Other temperatures are unchecked, and many such glasses soften or crystallise below 600 K. Those checks were on cells that learned potentials had cooled, and none has tested cells that DFT cooled.", "numerical_tests": "In tests on about ten chalcogenide cells, another k-point moved the value at 300 K by up to 4%, and the recommended 500 eV by about 1% at most. Leaving out the Born charges' forces lowered it by 2 to 6%. VASP's force constants, with our own sum, gave 7% more in one cell. Twice the atoms moved GeSe₂'s by −1 ± 3%.", "at_300_k_w_per_m_k": 0.122, "its_standard_error_over_the_cells": 0.004, "by_cell_at_300_k_w_per_m_k": {"1": 0.118, "2": 0.121, "3": 0.115, "4": 0.135}, "thermal_diffusivity_at_300_k_mm2_per_s": 0.0969, "by_temperature_w_per_m_k": {"100 K": 0.114, "150 K": 0.119, "200 K": 0.121, "250 K": 0.122, "300 K": 0.122, "400 K": 0.123, "500 K": 0.123, "600 K": 0.123}}, "thermodynamics": {"method": "Our harmonic sums over the same r²SCAN+rVV10 modes of our DFT code, at constant volume.", "known_error": "They weren't checked against measurements. They leave out anharmonicity, expansion, the glass transition and the configurational entropy.", "heat_capacity_j_per_g_k": {"100 K": 0.22, "150 K": 0.255, "200 K": 0.272, "250 K": 0.281, "300 K": 0.286, "400 K": 0.291, "500 K": 0.294, "600 K": 0.295}, "vibrational_entropy_at_300_k_j_per_k_and_mole_of_atoms": 45.2, "zero_point_energy_mev_per_atom": 23.5}, "vibrations": {"method": "Our sums over the same harmonic r²SCAN+rVV10 modes and Allen–Feldman diffusivities of our DFT code, with the cells pooled. A participation ratio is 1 where all atoms share a mode's energy equally.", "known_error": "They weren't checked against measurements. In four cells of various glasses, VASP's wavenumbers agreed within about 5 cm⁻¹ (root mean square). So small a cell describes the lowest band poorly, and overstates a localised mode's participation ratio.", "columns": ["per cent of the modes", "their mean diffusivity in mm²/s", "per cent of the conductivity at 300 K", "their mean participation ratio at Γ", "per cent of the infrared intensity at Γ, by the Born charges of every cell"], "by_wavenumber_per_cm": {"0 to 20": [4.2, 0.349, 15.9, 0.5, 0.3], "20 to 40": [12.3, 0.233, 30.9, 0.52, 1.7], "40 to 60": [12.9, 0.162, 22.5, 0.49, 3.0], "60 to 80": [11.1, 0.11, 13.0, 0.43, 4.5], "80 to 100": [9.3, 0.072, 7.1, 0.35, 4.7], "100 to 120": [8.3, 0.048, 4.2, 0.25, 5.6], "120 to 140": [6.0, 0.022, 1.4, 0.16, 3.3], "140 to 160": [0.7, 0.003, 0.0, 0.07, 0.4], "160 to 180": [1.3, 0.015, 0.2, 0.05, 9.2], "180 to 200": [4.9, 0.021, 1.0, 0.1, 28.7], "200 to 220": [6.7, 0.02, 1.3, 0.14, 16.9], "220 to 240": [5.8, 0.015, 0.8, 0.12, 7.2], "240 to 260": [9.0, 0.012, 1.1, 0.12, 8.1], "260 to 280": [7.0, 0.008, 0.5, 0.08, 5.2], "280 to 300": [0.4, 0.001, 0.0, 0.03, 0.2], "300 to 320": [0.1, 0.001, 0.0, 0.02, 0.9]}}, "dielectric_response": {"method": "Perturbation theory in r²SCAN+rVV10 by our DFT code, on one shifted k-point, with the ions' part from the harmonic modes at Γ. One soft mode can dominate that part in a cell, so these are medians over every cell.", "known_error": "These weren't checked against measurements, and defect levels in a quenched cell's gap can inflate them. In 99 chalcogenide cells the electronic constant was a median 6% above that of a method in VASP, and the static one 9%. In cell 1, the program warned that the k-points may be too few for this response.", "electronic_dielectric_constant": 7.69, "static_dielectric_constant": 10.1, "mean_born_charges_e": {"Sb": 2.39, "Se": -0.29}}, "run_times": ["r²SCAN+rVV10 dynamics in our DFT code, for one of a quench's four stages, 16 runs (97 to 104 atoms): 2,729 to 6,317 s each on 16 vCPUs (Intel Xeon).", "r²SCAN+rVV10 relaxation in our DFT code, 4 runs (97 to 104 atoms): 154 to 440 s each on 8 vCPUs (AMD EPYC, Intel Xeon).", "r²SCAN+rVV10 relaxation, perturbation theory with a field and Allen–Feldman sums in our DFT code, 4 runs (97 to 104 atoms): 1,271 to 7,786 s each on 16 vCPUs (Intel Xeon)."]}